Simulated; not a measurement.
{"formula": "YPd4Pt", "space_group": "C2/m", "property": "relaxed structure and formation energy", "method": {"name": "r²SCAN", "program": "our DFT code", "known_error": "On alloys and other crystals with few anions or none in our tests, it missed measured formation enthalpies by 0.05 eV per atom and volumes by 1.5% on average. Its competing phases and elements may have used any of our builds. Put on one zero, their energies agreed within 0.13 meV per atom in nine of ten, but about one magnetic run in fifty ended in another state."}, "notes": ["A learned potential took the relaxation's first steps, and DFT finished it. No distortion of lower symmetry was looked for, except any that an order of spins or orbitals brings, so the crystal may be unstable against one.", "The values with spin–orbit coupling rest on a further run, with no atom moved. All the others leave it out. In our tests on six compounds, our DFT code and VASP differed by 0.01 eV per atom on average in the coupling's effect on the formation energy.", "The hull is built from a list of measured and predicted phases of these elements, in the same method. Most of those were relaxed by a learned potential and then loosely by DFT, which in a few left the potential's cell as it was.", "In our tests the cohesive energies of 22 transition metals missed by 0.4 eV per atom on average, and a compound carries its elements' errors in proportion.", "The states at the Fermi level are averaged over about 0.1 eV.", "A label such as Pd1 counts that element's sites, in the structure's order.", "The formation energy is relative to hcp Y (ferromagnetic in r²SCAN, unlike the real metal; the moments lower that metal by about 40 meV per Y atom), fcc Pd (ferromagnetic in r²SCAN, unlike the real metal; the moments lower that metal by about 10 meV per Pd atom) and fcc Pt.", "Our list of phases has no other structure of this formula, so none was compared."], "structure": {"cell": {"a": 4.931, "b": 8.674, "c": 4.874, "beta": 108.37}, "sites": [["Y", "2a", 0, 0, 0], ["Pd", "4g", 0, 0.3363, 0], ["Pd", "4h", 0, 0.1752, 0.5], ["Pt", "2d", 0, 0.5, 0.5]], "relaxed_in": "r²SCAN", "before_relaxation": {"source": "a calculated one from the Alexandria database", "space_group": "C2/m", "cell": {"a": 4.974, "b": 8.755, "c": 4.924, "beta": 108.37}, "sites": [["Y", "2a", 0, 0, 0], ["Pd", "4g", 0, 0.3364, 0], ["Pd", "4h", 0, 0.1759, 0.5], ["Pt", "2d", 0, 0.5, 0.5]]}}, "values": {"formation_energy_eV_per_atom": -0.606, "energy_above_hull_meV_per_atom": 30, "cohesive_energy_eV_per_atom": 4.97, "band_gap_eV": 0.0, "states_at_fermi_level_per_eV_per_atom": 0.41, "unenhanced_sommerfeld_coefficient_mJ_per_K2_per_mol_of_atoms": 0.97, "density_g_per_cm3": 11.91, "volume_Å3_per_atom": 16.49, "magnetic_order": "none", "formation_energy_with_spin_orbit_eV_per_atom": -0.595, "band_gap_with_spin_orbit_eV": 0.0, "states_at_fermi_level_with_spin_orbit_per_eV_per_atom": 0.45, "dimensions_of_bonding": 3, "is_polar": false, "nearest_neighbours_Å": {"Pd–Pd": 2.79, "Pd–Pt": 2.82, "Y–Pd": 2.84}, "neighbours": {"Y": "10 Pd (4 at 2.84, 4 at 2.87 and 2 at 2.92 Å) and 2 Pt at 2.87 Å [cuboctahedron]", "Pd1": "7 Pd at 2.81 to 2.88 Å, 2 Pt at 2.82 Å and 3 Y (2 at 2.84 and 1 at 2.92 Å) [cuboctahedron]", "Pd2": "7 Pd at 2.79 to 3.04 Å, 3 Pt (1 at 2.82 and 2 at 2.90 Å) and 2 Y at 2.87 Å [cuboctahedron]", "Pt": "10 Pd (6 at 2.82 and 4 at 2.90 Å) and 2 Y at 2.87 Å [cuboctahedron]"}, "lowest_mixture_of_other_formulas": [{"formula": "YPd7", "space_group": "Fm-3m", "share_of_atoms": 0.571, "formation_energy_eV_per_atom": -0.448, "structure_is_by_analogy": true}, {"formula": "YPd2Pt", "space_group": "P4/mmm", "share_of_atoms": 0.286, "formation_energy_eV_per_atom": -0.953, "structure_is_by_analogy": true}, {"formula": "YPdPt4", "space_group": "F-43m", "share_of_atoms": 0.143, "formation_energy_eV_per_atom": -0.756, "structure_is_from": "OQMD"}], "energy_above_that_mixture_meV_per_atom": 30}, "notes_on_the_results": {"notes": ["No lower state came from starting with parallel or opposed spins."]}, "run_times": {"relaxation_and_ground_state": ["The learned potential PET-MAD, first guess at the structure, which DFT may not use (6 atoms): 9 s on 4 vCPUs (Intel Xeon).", "Our DFT code, r²SCAN single point, 6 runs (6 atoms): from 5 s (288 k-points, light settings) to 24 s (10×10×10 k-mesh) on 4 vCPUs (AMD EPYC), summing to 88 s.", "Our DFT code, r²SCAN single point, 4 runs (12 atoms, 144 k-points, spin-polarised, light settings): 10 to 14 s each on 16 vCPUs (AMD EPYC), summing to 51 s.", "Our DFT code, r²SCAN relaxation, 2 runs (6 atoms): 13 s (448 k-points, 5 steps) and 14 s (10×10×10 k-mesh, 4 steps) on 16 vCPUs (AMD EPYC).", "Our DFT code, r²SCAN single point with band energies (6 atoms, 8×8×8 k-mesh, bands at 674 k-points): 12 s on 16 vCPUs (AMD EPYC).", "Our DFT code, r²SCAN single point with density of states (6 atoms, 192 k-points, 1,536-point k-mesh for the density of states): 11 s on 16 vCPUs (AMD EPYC).", "Our DFT code, r²SCAN+SOC single point with density of states (6 atoms, 192 k-points, 1,536-point k-mesh for the density of states): 23 s on 16 vCPUs (AMD EPYC).", "Together these used 40 vCPU-minutes."]}}